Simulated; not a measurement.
{"formula": "Hf2Al", "space_group": "I4/mcm", "property": "Bader charges", "method": {"name": "r²SCAN, with Bader's analysis of the density", "program": "our DFT code", "known_error": "In our tests on over 100 crystals, our DFT code's and VASP's mean charges of an element differed by 0.01 e in the median, and by about 0.3 e at most, in perchlorates, where our DFT code's match a calculation with all the electrons."}, "notes": ["A Bader charge is not an oxidation state: in a salt it's usually smaller, and in an alloy it also counts how the atoms share the space.", "Our own script averages the atoms' charges, and gives any maximum of the density on a bond between two like atoms of a non-metal or metalloid to those atoms.", "Electrons between the atoms, as in an electride, count as an atom's unless the density has a maximum there.", "The values leave out spin–orbit coupling."], "values": {"mean_charges_e": {"Hf": 0.66, "Al": -1.32}, "mean_basin_volumes_Å3": {"Hf": 19.6, "Al": 21.5}}, "structure": {"cell": {"a": 6.815, "c": 5.232}, "sites": [["Hf", "8h", 0.1513, 0.6513, 0], ["Al", "4a", 0, 0, 0.25]], "relaxed_in": "r²SCAN", "starting_structure": "a calculated one from the Materials Project"}, "ground_state": {"method": "r²SCAN", "program": "our DFT code", "energy_above_hull_meV_per_atom": 37, "magnetic_order": "none"}, "run_times": {"this_property": ["Our DFT code, r²SCAN single point with Bader charges (6 atoms, 720 k-points): 27 s on 4 vCPUs (AMD EPYC)."]}}